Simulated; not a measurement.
{"formula": "C10H14O", "space_group": "Cmc2_1", "property": "Bader charges", "method": {"name": "r²SCAN+rVV10, with Bader's analysis of the density", "program": "our DFT code", "known_error": "In our tests on over 100 crystals, our DFT code's and VASP's mean charges of an element differed by 0.01 e in the median, and by about 0.3 e at most, in perchlorates, where our DFT code's match a calculation with all the electrons."}, "notes": ["Sites are numbered by element in the order of the structure's list, and are given only where an element's atoms differ by 0.05 e or more.", "A Bader charge is not an oxidation state: in a salt it's usually smaller, and in an alloy it also counts how the atoms share the space.", "Our own script averages the atoms' charges, and gives any maximum of the density on a bond between two like atoms of a non-metal or metalloid to those atoms.", "The remaining notes are on the crystal's structure and ground state.", "In a crystal of molecules, the gap in r²SCAN+rVV10 was typically 35 to 45% narrower than by G₀W₀ in our tests."], "structure": {"cell": {"a": 6.776, "b": 10.485, "c": 10.329}, "sites": [["C", "4a", 0, 0.084, 0], ["C", "4a", 0, 0.1226, 0.143], ["C", "4a", 0, 0.2683, 0.1528], ["C", "4a", 0, 0.3336, 0.8788], ["C", "8b", 0.1842, 0.137, 0.9329], ["C", "8b", 0.1839, 0.3222, 0.0865], ["C", "8b", 0.1854, 0.284, 0.9423], ["H", "4a", 0, 0.0201, 0.492], ["H", "4a", 0, 0.2987, 0.2542], ["H", "8b", 0.131, 0.0841, 0.1913], ["H", "8b", 0.1823, 0.2157, 0.6321], ["H", "8b", 0.1816, 0.3993, 0.4792], ["H", "8b", 0.1887, 0.1062, 0.8317], ["H", "8b", 0.1864, 0.426, 0.0972], ["H", "8b", 0.1869, 0.1757, 0.3923], ["O", "4a", 0, 0.4046, 0.7852]], "relaxed_in": "r²SCAN+rVV10", "starting_structure": "a measured one from the Crystallography Open Database"}, "values": {"mean_charges_e": {"C": 0.11, "H": 0.01, "O": -1.21}, "charges_of_unlike_sites_e": {"C1": 0.05, "C2": -0.01, "C3": 0.05, "C4": 1.0, "C5": 0.0, "C6": 0.0, "C7": 0.0}, "mean_basin_volumes_Å3": {"C": 7.5, "H": 6.4, "O": 19.3}}, "ground_state": {"method": "r²SCAN+rVV10", "program": "our DFT code", "energy_above_hull_meV_per_atom": 91, "magnetic_order": "none"}, "notes_on_the_results": {"notes": ["The remaining notes are on the crystal's structure and ground state.", "Its volume ends 8% smaller than in the measured structure from which it began. The calculation leaves out thermal and zero-point expansion."]}, "run_times": {"this_property": ["Our DFT code, r²SCAN+rVV10 single point with Bader charges (50 atoms, 108 k-points): 21 s on 16 vCPUs (AMD EPYC)."]}}